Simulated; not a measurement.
{"formula": "Tl2VBr4F2", "space_group": "I4/mmm", "property": "electric field gradients and quadrupole couplings", "method": {"name": "r²SCAN+U+rVV10 (U = 1 eV on V)", "program": "dft", "known_error": "In our tests on 74 crystals, none a known magnet or with a U, 83 quadrupole couplings lay typically 10% from the measured ones, but small ones can be far off, and in four salts with nearly degenerate d orbitals Fe's Mössbauer splittings were mostly 1.6 to 3 times too large."}, "notes": ["The gradients are for atoms at rest. Vzz is the tensor's principal value of largest size. A coupling is the size of eQVzz/h, for the isotope's tabulated quadrupole moment Q (Stone, IAEA, INDC(NDS)-0833, 2021).", "Spin–orbit coupling is left out, which can move the gradients at and beside Tl. In our tests it moved some heavy elements' by next to nothing, and Bi's in Bi₂Se₃ by over half.", "We haven't compared a gradient at Tl with measurement, so the known error doesn't cover it.", "The gradients are those of the magnetic state, whose order, uneven filling of the orbitals or slight distortion can give a site a gradient or an asymmetry that the structure's symmetry forbids. Where it makes a site's atoms differ, the largest is given. An NQR line leaves out the hyperfine field of that order, which would split it.", "The remaining notes are on the crystal's structure and ground state.", "In our tests on five chlorides and bromides, the gap in r²SCAN with a U was up to 1.5 eV too narrow. We have tested no fluoride, whose gap may be several eV too narrow.", "r²SCAN+U+rVV10 can choose the wrong magnetic order, or give one to a crystal that really has none.", "A U can give moments to a compound with one d electron that really has none, as it does the metal SrVO₃, and VO₂, whose ions really pair."], "caution": "The crystal's structure or ground state is in some doubt; see the notes after the results.", "values": {"sites": {"Tl": {"Vzz_1e21_V_per_m2": -2.59, "asymmetry": 0.0}, "V": {"Vzz_1e21_V_per_m2": -3.65, "asymmetry": 0.0, "isotope": "51V", "quadrupole_coupling_size_MHz": 4.59, "highest_NQR_line_MHz": 0.984}, "Br": {"Vzz_1e21_V_per_m2": 19.5, "asymmetry": 0.05, "Vzz_axis": "at right angles to c (towards a neighbouring V)", "isotope": "79Br", "quadrupole_coupling_size_MHz": 146, "highest_NQR_line_MHz": 73.0}, "F": {"Vzz_1e21_V_per_m2": 3.02, "asymmetry": 0.0}}}, "structure": {"cell": {"a": 7.404, "c": 8.545}, "sites": [["Tl", "4d", 0, 0.5, 0.25], ["V", "2a", 0, 0, 0], ["Br", "8h", 0.2416, 0.2416, 0], ["F", "4e", 0, 0, 0.206]], "relaxed_in": "r²SCAN+U+rVV10 (U = 1 eV on V)", "starting_structure": "a calculated one, made by putting other elements into a structure from the Materials Project or the Crystallography Open Database and relaxing it with the learned potential PET-OMat"}, "ground_state": {"method": "r²SCAN+U+rVV10", "program": "dft", "energy_above_hull_meV_per_atom": 51, "magnetic_order": "antiferromagnetic"}, "notes_on_the_results": {"notes": ["Among the atoms of Br, Vzz lies along 2 different directions.", "By Löwdin's projections, Br's p orbital along the axis of Vzz holds 1.68 electrons, and the two across it 1.82 each on average. These counts move charge from anions to cations, so they compare only between sites with like neighbours, and to about 0.03 electron. In our tests an imbalance of under 0.2 electron followed the gradient poorly.", "The remaining notes are on the crystal's structure and ground state.", "The crystal's relaxation began in space group Fmmm with 9 atoms in the primitive cell, and ended within 0.03 Å of the higher symmetry of space group I4/mmm.", "The electrons with a U may settle in several states, and this is the lowest that a search found in this cell."]}, "run_times": {"this_property": ["r²SCAN+U+rVV10 single point with electric field gradients (18 atoms, 96 k-points, spin-polarised): 26 s on 16 vCPUs (Intel Xeon).", "r²SCAN+U+rVV10 single point (18 atoms, 96 k-points, spin-polarised): 28 s on 16 vCPUs (Intel Xeon).", "Together these used 14 vCPU-minutes."]}}